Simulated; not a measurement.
{"formula": "Ti3Rh12Sn", "space_group": "P4/mmm", "property": "Mössbauer parameters", "of": {"nucleus": "119Sn"}, "method": {"name": "r²SCAN", "program": "dft", "known_error": "In our tests its isomer shifts missed 27 measured ones by 0.12 mm/s on average, and its splittings were typically a quarter off, and too large for tin(II)."}, "notes": ["The parameters are for atoms at rest. Velocities are for the γ ray of 23.87 keV. The splitting has the sign of eQVzz, for the excited level's tabulated quadrupole moment Q of −132 mb (Stone, IAEA, INDC(NDS)-0833, 2021).", "The isomer shift is against CaSnO₃ or SnO₂, from the density at the nucleus by a straight line that is fitted to the measured shifts of 27 sites. How well it ranks similar crystals hasn't been tested.", "Spin–orbit coupling is left out, which can move the gradients at and beside Sn. In our tests it moved some heavy elements' by next to nothing, and Bi's in Bi₂Se₃ by over half."], "structure": {"cell": {"a": 3.848, "c": 15.391}, "sites": [["Ti", "1a", 0, 0, 0], ["Ti", "2g", 0, 0, 0.249], ["Rh", "1c", 0.5, 0.5, 0], ["Rh", "1d", 0.5, 0.5, 0.5], ["Rh", "2h", 0.5, 0.5, 0.2457], ["Rh", "4i", 0, 0.5, 0.1229], ["Rh", "4i", 0, 0.5, 0.3677], ["Sn", "1b", 0, 0, 0.5]], "relaxed_in": "r²SCAN", "starting_structure": "a guess, made by putting other elements into another crystal's structure, and relaxing or resizing it with learned potentials"}, "values": {"sites": {"Sn": {"isomer_shift_mm_per_s": 1.49, "quadrupole_splitting_mm_per_s": -0.25, "Vzz_1e21_V_per_m2": 3.06, "asymmetry": 0, "Vzz_axis": "along c"}}}, "ground_state": {"method": "r²SCAN", "program": "dft", "energy_above_hull_meV_per_atom": 2, "magnetic_order": "none"}, "notes_on_the_results": {"notes": ["By Löwdin's projections, Sn's valence shell holds 1.37 s and 2.66 p electrons, of which the p orbital along the axis of Vzz holds 0.90 electrons, and the two across it 0.88 each on average. These counts move charge from anions to cations, so they compare only between sites with like neighbours, and to about 0.03 electron. In our tests an imbalance of under 0.2 electron followed the gradient poorly. In a few test crystals an s electron was worth about +3.6 mm/s of shift, and a p electron −0.4."]}, "run_times": {"this_property": ["r²SCAN single point with electric field gradients (16 atoms, 864 k-points): 12 s on 16 vCPUs (AMD EPYC).", "r²SCAN single point with electric field gradients (16 atoms, 392 k-points): 82 s on 4 vCPUs (Intel Xeon).", "r²SCAN single point (16 atoms, 864 k-points): 52 s on 16 vCPUs (Intel Xeon).", "Together these used 23 vCPU-minutes."]}}